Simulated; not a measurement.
{"material": "CdS₀.₇₅Te₀.₂₅/GaSb on GaSb(110)", "family": "junctions between semiconductors of different families", "design": {"substrate": "GaSb", "face": "110", "first": "CdS0.75Te0.25", "second": "GaSb"}, "junction": "CdS₀.₇₅Te₀.₂₅/GaSb on GaSb(110)", "substrate": "GaSb", "face": "110", "method": "VASP. Each layer is strained to the substrate's lattice and relaxed in r²SCAN+rVV10. Its band edges are HSE06's, plus the shift that spin–orbit coupling gives the valence edge in r²SCAN. A superlattice of the two, relaxed in r²SCAN, lines them up. An alloy's conduction edge is the centre of its lowest unfolded valley. Its valence edge comes from the centre of its cell's three top levels, split again by the standard three-band formula, with its parents' calculated splitting under this strain and the cell's own strength of spin–orbit coupling.", "check_against_measurements": {"summary": "Against 14 measured junctions between families, the barrier for holes missed by 0.38 eV on average and by up to 0.75. Ten have germanium or its tin alloy as one side, six of them from one laboratory, and all ten steps came out too large in size. Only two join a III–V to a II–VI, and both came out about 0.2 eV too small. The other two, with silicon and copper chloride, came out 0.6 eV too small, and silicon-rich layers were left out of these rules after that was seen. Ten were measured on (001), where the offset depends on the interface's make-up, and all were calculated on (110). Barriers for electrons missed by 0.34 on average, their changes were no better than predicting none, and the gaps weren't scored.", "properties": {"barrier for holes": {"bar": "missed, with values 0.38 eV off on average against a bar of 0.34, though its error in a change is 0.17 where predicting no change has 0.49", "least_change_taken_as_resolved": "0.65 eV"}}, "failed": {"barrier for electrons": "an error in a change of 0.34 eV, against a bar of 0.17 and 0.33 for predicting no change"}}, "limits": "The atoms are at rest and the interfaces abrupt. Each layer is taken as coherent and uniform, whether or not it could be grown so. This method's gaps are mostly too small, by up to about 0.3 eV in cubic III–V compounds, 0.5 in cubic II–VI ones and 0.9 in ZnO, so it can close a narrow gap that is really open. Real interfaces between families mix and dope each other, which is left out. Against the centre of the top levels in cells of 256 atoms, in r²SCAN without spin–orbit coupling, an alloy's valence edge was mostly within 0.04 eV, but up to 0.12 too low in alloys of very unlike anions, whose highest, partly localised level lay up to 0.18 above it. The small cell also mixes the valleys, so the conduction edge can lie 0.3 eV above the cell's lowest level, and is then uncertain by about 0.1.", "definition": "A barrier is the step in energy that a carrier meets in passing from the first layer into the second, as the mean of the superlattice's two interfaces. For electrons it is the second layer's conduction edge less the first's, and for holes the first layer's valence edge less the second's.", "barriers_eV": {"HSE06": {"electrons": 0.596, "holes": -1.243}, "HSE06 with spin–orbit coupling": {"electrons": 0.596, "holes": -1.356}}, "alignment_as_calculated": "of type III (a broken gap), with electrons in the first layer and holes in the second, whose edges overlap by 0.00 eV (within the method's error of touching), though its smaller barrier is near enough to zero for the method's error to change the type", "first_layer": {"material": "CdS0.75Te0.25", "cell": "one special quasirandom structure of 32 atoms", "unstrained_a_by_Vegards_law_A": 6.029, "mean_strain_in_plane_percent": 1.33, "strain_along_growth_axis_percent": -1.44, "mean_tensile_stress_in_plane_GPa": 1.2, "mean_bond_lengths_A": {"Cd–S": 2.571, "Cd–Te": 2.795}, "band_gap_eV": {"HSE06": 1.461, "HSE06 with spin–orbit coupling": 1.353}, "HSE06_valleys_above_conduction_edge_eV": {"Γ": [0.0], "L": [1.68, 1.68, 1.84, 1.84], "X": [2.27, 2.27, 2.18], "Δ": [2.37, 2.37, 2.3]}, "splitting_of_top_two_valence_bands_from_its_parents_under_this_strain_eV": 0.081, "small_cells_own_highest_level_above_the_valence_edge_eV": 0.108, "structure_before_relaxing": {"cell_A": [[8.639, 0.0, 0.0], [0.0, 12.218, 0.0], [0.0, 0.0, 8.459]], "symbols": ["Cd", "S", "Cd", "S", "Cd", "S", "Cd", "S", "Cd", "S", "Cd", "S", "Cd", "Te", "Cd", "S", "Cd", "S", "Cd", "S", "Cd", "Te", "Cd", "Te", "Cd", "S", "Cd", "S", "Cd", "Te", "Cd", "S"], "positions_A": [[0.0, 0.0, 1.057], [0.0, 1.527, 3.172], [2.16, 3.054, 3.172], [2.16, 4.582, 1.057], [0.0, 0.0, 5.287], [0.0, 1.527, 7.402], [2.16, 3.054, 7.402], [2.16, 4.582, 5.287], [0.0, 6.109, 1.057], [0.0, 7.636, 3.172], [2.16, 9.164, 3.172], [2.16, 10.691, 1.057], [0.0, 6.109, 5.287], [0.0, 7.636, 7.402], [2.16, 9.164, 7.402], [2.16, 10.691, 5.287], [4.32, 0.0, 1.057], [4.32, 1.527, 3.172], [6.48, 3.054, 3.172], [6.48, 4.582, 1.057], [4.32, 0.0, 5.287], [4.32, 1.527, 7.402], [6.48, 3.054, 7.402], [6.48, 4.582, 5.287], [4.32, 6.109, 1.057], [4.32, 7.636, 3.172], [6.48, 9.164, 3.172], [6.48, 10.691, 1.057], [4.32, 6.109, 5.287], [4.32, 7.636, 7.402], [6.48, 9.164, 7.402], [6.48, 10.691, 5.287]]}, "structure_after_relaxing": {"cell_A": [[8.639, 0.0, 0.0], [0.0, 12.218, 0.0], [0.0, 0.0, 8.404]], "symbols": ["Cd", "S", "Cd", "S", "Cd", "S", "Cd", "S", "Cd", "S", "Cd", "S", "Cd", "Te", "Cd", "S", "Cd", "S", "Cd", "S", "Cd", "Te", "Cd", "Te", "Cd", "S", "Cd", "S", "Cd", "Te", "Cd", "S"], "positions_A": [[0.014, -0.012, 1.073], [0.028, 1.502, 3.128], [2.154, 2.951, 3.14], [2.136, 4.551, 1.126], [0.0, 0.029, 5.226], [0.045, 1.483, 7.374], [2.018, 3.163, 7.36], [2.135, 4.532, 5.176], [-0.005, 5.984, 1.214], [0.019, 7.709, 3.106], [2.148, 9.133, 3.135], [2.125, 10.756, 1.151], [0.156, 6.139, 5.089], [0.021, 7.699, 7.392], [2.159, 9.486, 7.357], [2.125, 10.761, 5.15], [4.313, -0.16, 1.2], [4.282, 1.5, 3.125], [6.471, 2.81, 3.033], [6.498, 4.549, 1.146], [4.322, -0.118, 5.093], [4.292, 1.503, 7.369], [6.643, 3.021, 7.511], [6.496, 4.564, 5.194], [4.319, 5.957, 1.192], [4.298, 7.697, 3.111], [6.492, 9.102, 3.152], [6.516, 10.747, 1.146], [4.157, 6.106, 5.109], [4.299, 7.703, 7.391], [6.482, 9.447, 7.341], [6.516, 10.759, 5.147]]}}, "second_layer": {"material": "GaSb", "cell": "four atoms", "unstrained_a_by_Vegards_law_A": 6.109, "mean_strain_in_plane_percent": 0.0, "strain_along_growth_axis_percent": 0.0, "mean_tensile_stress_in_plane_GPa": -0.1, "mean_bond_lengths_A": {"Ga–Sb": 2.645}, "band_gap_eV": {"HSE06": 0.815, "HSE06 with spin–orbit coupling": 0.593}, "HSE06_valleys_above_conduction_edge_eV": {"Γ": [-0.0], "L": [0.19, 0.19, 0.19, 0.19], "Δ": [0.55, 0.55, 0.55], "X": [0.6, 0.6, 0.6]}, "r2SCAN_splitting_of_top_two_valence_bands_eV": 0.0, "structure_before_relaxing": {"cell_A": [[4.32, 0.0, 0.0], [0.0, 6.109, 0.0], [0.0, 0.0, 4.32]], "symbols": ["Ga", "Sb", "Ga", "Sb"], "positions_A": [[0.0, 0.0, 1.08], [0.0, 1.527, 3.24], [2.16, 3.054, 3.24], [2.16, 4.582, 1.08]]}, "structure_after_relaxing": {"cell_A": [[4.32, 0.0, 0.0], [0.0, 6.109, 0.0], [0.0, 0.0, 4.32]], "symbols": ["Ga", "Sb", "Ga", "Sb"], "positions_A": [[0.0, 0.0, 1.08], [0.0, 1.527, 3.24], [2.16, 3.054, 3.24], [2.16, 4.582, 1.08]]}}, "superlattice_before_relaxing": {"cell_A": [[8.639, 0.0, 0.0], [0.0, 12.218, 0.0], [0.0, 0.0, 34.086]], "symbols": ["Cd", "S", "Cd", "S", "Cd", "S", "Cd", "S", "Cd", "S", "Cd", "S", "Cd", "Te", "Cd", "S", "Cd", "S", "Cd", "S", "Cd", "Te", "Cd", "Te", "Cd", "S", "Cd", "S", "Cd", "Te", "Cd", "S", "Cd", "S", "Cd", "S", "Cd", "S", "Cd", "S", "Cd", "S", "Cd", "S", "Cd", "Te", "Cd", "S", "Cd", "S", "Cd", "S", "Cd", "Te", "Cd", "Te", "Cd", "S", "Cd", "S", "Cd", "Te", "Cd", "S", "Ga", "Sb", "Ga", "Sb", "Ga", "Sb", "Ga", "Sb", "Ga", "Sb", "Ga", "Sb", "Ga", "Sb", "Ga", "Sb", "Ga", "Sb", "Ga", "Sb", "Ga", "Sb", "Ga", "Sb", "Ga", "Sb", "Ga", "Sb", "Ga", "Sb", "Ga", "Sb", "Ga", "Sb", "Ga", "Sb", "Ga", "Sb", "Ga", "Sb", "Ga", "Sb", "Ga", "Sb", "Ga", "Sb", "Ga", "Sb", "Ga", "Sb", "Ga", "Sb", "Ga", "Sb", "Ga", "Sb", "Ga", "Sb", "Ga", "Sb", "Ga", "Sb", "Ga", "Sb"], "positions_A": [[0.014, 12.206, 1.073], [0.028, 1.502, 3.128], [2.154, 2.951, 3.14], [2.136, 4.551, 1.126], [0.0, 0.029, 5.226], [0.045, 1.483, 7.374], [2.018, 3.163, 7.36], [2.135, 4.532, 5.176], [8.634, 5.984, 1.214], [0.019, 7.709, 3.106], [2.148, 9.133, 3.135], [2.125, 10.756, 1.151], [0.156, 6.139, 5.089], [0.021, 7.699, 7.392], [2.159, 9.486, 7.357], [2.125, 10.761, 5.15], [4.313, 12.058, 1.2], [4.282, 1.5, 3.125], [6.471, 2.81, 3.033], [6.498, 4.549, 1.146], [4.322, 12.1, 5.093], [4.292, 1.503, 7.369], [6.643, 3.021, 7.511], [6.496, 4.564, 5.194], [4.319, 5.957, 1.192], [4.298, 7.697, 3.111], [6.492, 9.102, 3.152], [6.516, 10.747, 1.146], [4.157, 6.106, 5.109], [4.299, 7.703, 7.391], [6.482, 9.447, 7.341], [6.516, 10.759, 5.147], [0.014, 12.206, 9.477], [0.028, 1.502, 11.532], [2.154, 2.951, 11.543], [2.136, 4.551, 9.53], [0.0, 0.029, 13.629], [0.045, 1.483, 15.778], [2.018, 3.163, 15.764], [2.135, 4.532, 13.58], [8.634, 5.984, 9.618], [0.019, 7.709, 11.51], [2.148, 9.133, 11.539], [2.125, 10.756, 9.555], [0.156, 6.139, 13.493], [0.021, 7.699, 15.795], [2.159, 9.486, 15.761], [2.125, 10.761, 13.553], [4.313, 12.058, 9.603], [4.282, 1.5, 11.529], [6.471, 2.81, 11.437], [6.498, 4.549, 9.549], [4.322, 12.1, 13.496], [4.292, 1.503, 15.773], [6.643, 3.021, 15.915], [6.496, 4.564, 13.598], [4.319, 5.957, 9.596], [4.298, 7.697, 11.514], [6.492, 9.102, 11.555], [6.516, 10.747, 9.549], [4.157, 6.106, 13.512], [4.299, 7.703, 15.795], [6.482, 9.447, 15.745], [6.516, 10.759, 13.551], [0.0, -0.0, 17.887], [0.0, 1.527, 20.047], [2.16, 3.054, 20.047], [2.16, 4.582, 17.887], [0.0, -0.0, 22.207], [0.0, 1.527, 24.367], [2.16, 3.054, 24.367], [2.16, 4.582, 22.207], [0.0, -0.0, 26.527], [0.0, 1.527, 28.687], [2.16, 3.054, 28.687], [2.16, 4.582, 26.527], [0.0, -0.0, 30.846], [0.0, 1.527, 33.006], [2.16, 3.054, 33.006], [2.16, 4.582, 30.846], [0.0, 6.109, 17.887], [0.0, 7.636, 20.047], [2.16, 9.164, 20.047], [2.16, 10.691, 17.887], [0.0, 6.109, 22.207], [0.0, 7.636, 24.367], [2.16, 9.164, 24.367], [2.16, 10.691, 22.207], [0.0, 6.109, 26.527], [0.0, 7.636, 28.687], [2.16, 9.164, 28.687], [2.16, 10.691, 26.527], [0.0, 6.109, 30.846], [0.0, 7.636, 33.006], [2.16, 9.164, 33.006], [2.16, 10.691, 30.846], [4.32, -0.0, 17.887], [4.32, 1.527, 20.047], [6.48, 3.054, 20.047], [6.48, 4.582, 17.887], [4.32, -0.0, 22.207], [4.32, 1.527, 24.367], [6.48, 3.054, 24.367], [6.48, 4.582, 22.207], [4.32, -0.0, 26.527], [4.32, 1.527, 28.687], [6.48, 3.054, 28.687], [6.48, 4.582, 26.527], [4.32, -0.0, 30.846], [4.32, 1.527, 33.006], [6.48, 3.054, 33.006], [6.48, 4.582, 30.846], [4.32, 6.109, 17.887], [4.32, 7.636, 20.047], [6.48, 9.164, 20.047], [6.48, 10.691, 17.887], [4.32, 6.109, 22.207], [4.32, 7.636, 24.367], [6.48, 9.164, 24.367], [6.48, 10.691, 22.207], [4.32, 6.109, 26.527], [4.32, 7.636, 28.687], [6.48, 9.164, 28.687], [6.48, 10.691, 26.527], [4.32, 6.109, 30.846], [4.32, 7.636, 33.006], [6.48, 9.164, 33.006], [6.48, 10.691, 30.846]]}, "superlattice_after_relaxing": {"cell_A": [[8.639, 0.0, 0.0], [0.0, 12.218, 0.0], [0.0, 0.0, 34.086]], "symbols": ["Cd", "S", "Cd", "S", "Cd", "S", "Cd", "S", "Cd", "S", "Cd", "S", "Cd", "Te", "Cd", "S", "Cd", "S", "Cd", "S", "Cd", "Te", "Cd", "Te", "Cd", "S", "Cd", "S", "Cd", "Te", "Cd", "S", "Cd", "S", "Cd", "S", "Cd", "S", "Cd", "S", "Cd", "S", "Cd", "S", "Cd", "Te", "Cd", "S", "Cd", "S", "Cd", "S", "Cd", "Te", "Cd", "Te", "Cd", "S", "Cd", "S", "Cd", "Te", "Cd", "S", "Ga", "Sb", "Ga", "Sb", "Ga", "Sb", "Ga", "Sb", "Ga", "Sb", "Ga", "Sb", "Ga", "Sb", "Ga", "Sb", "Ga", "Sb", "Ga", "Sb", "Ga", "Sb", "Ga", "Sb", "Ga", "Sb", "Ga", "Sb", "Ga", "Sb", "Ga", "Sb", "Ga", "Sb", "Ga", "Sb", "Ga", "Sb", "Ga", "Sb", "Ga", "Sb", "Ga", "Sb", "Ga", "Sb", "Ga", "Sb", "Ga", "Sb", "Ga", "Sb", "Ga", "Sb", "Ga", "Sb", "Ga", "Sb", "Ga", "Sb", "Ga", "Sb", "Ga", "Sb"], "positions_A": [[0.004, 11.991, 1.016], [0.033, 1.273, 3.109], [2.159, 2.729, 3.063], [2.163, 4.408, 1.07], [0.001, -0.167, 5.213], [0.042, 1.285, 7.345], [2.02, 2.954, 7.28], [2.131, 4.317, 5.094], [8.638, 5.899, 1.017], [0.028, 7.509, 3.046], [2.157, 8.936, 3.078], [2.161, 10.517, 1.016], [0.154, 5.931, 5.02], [0.02, 7.481, 7.329], [2.162, 9.264, 7.267], [2.127, 10.568, 5.076], [4.318, 11.982, 0.957], [4.286, 1.272, 3.034], [6.479, 2.588, 2.887], [6.477, 4.399, 1.01], [4.327, 11.906, 5.024], [4.294, 1.298, 7.308], [6.639, 2.827, 7.396], [6.501, 4.342, 5.057], [4.321, 5.919, 1.042], [4.295, 7.5, 3.1], [6.486, 8.878, 3.118], [6.48, 10.503, 1.058], [4.159, 5.877, 5.067], [4.303, 7.485, 7.338], [6.482, 9.23, 7.257], [6.519, 10.561, 5.079], [0.013, 11.991, 9.439], [0.028, 1.285, 11.495], [2.155, 2.729, 11.435], [2.137, 4.346, 9.444], [0.001, -0.194, 13.598], [0.042, 1.309, 15.77], [2.005, 3.053, 15.702], [2.131, 4.319, 13.456], [8.635, 5.78, 9.568], [0.02, 7.491, 11.476], [2.153, 8.915, 11.437], [2.129, 10.543, 9.462], [0.149, 5.913, 13.465], [0.021, 7.558, 15.739], [2.165, 9.379, 15.694], [2.127, 10.561, 13.435], [4.314, 11.856, 9.549], [4.286, 1.285, 11.488], [6.475, 2.598, 11.335], [6.501, 4.337, 9.452], [4.32, 11.894, 13.477], [4.295, 1.371, 15.736], [6.658, 2.907, 15.912], [6.501, 4.332, 13.506], [4.322, 5.745, 9.545], [4.301, 7.474, 11.476], [6.489, 8.885, 11.451], [6.513, 10.536, 9.459], [4.162, 5.86, 13.47], [4.298, 7.547, 15.709], [6.474, 9.332, 15.657], [6.512, 10.563, 13.422], [0.006, 0.211, 17.891], [-0.008, 1.754, 20.061], [2.152, 3.267, 20.133], [2.135, 4.709, 17.935], [-0.001, 0.195, 22.216], [-0.001, 1.726, 24.393], [2.158, 3.259, 24.45], [2.162, 4.794, 22.29], [-0.001, 0.207, 26.565], [-0.001, 1.731, 28.728], [2.158, 3.26, 28.799], [2.158, 4.782, 26.621], [0.001, 0.22, 30.891], [-0.003, 1.682, 33.08], [2.158, 3.2, 33.118], [2.158, 4.792, 30.975], [0.004, 6.233, 18.05], [-0.004, 7.849, 20.124], [2.148, 9.37, 20.121], [2.139, 10.897, 17.981], [-0.001, 6.313, 22.278], [0.0, 7.846, 24.43], [2.157, 9.374, 24.457], [2.162, 10.889, 22.286], [-0.0, 6.312, 26.58], [0.0, 7.846, 28.73], [2.158, 9.373, 28.791], [2.158, 10.898, 26.62], [0.002, 6.33, 30.88], [-0.003, 7.782, 33.066], [2.158, 9.291, 33.09], [2.159, 10.9, 30.965], [4.314, 0.118, 18.071], [4.323, 1.762, 20.13], [6.483, 3.284, 20.179], [6.499, 4.72, 17.993], [4.318, 0.203, 22.264], [4.318, 1.729, 24.425], [6.478, 3.255, 24.468], [6.475, 4.8, 22.326], [4.319, 0.203, 26.578], [4.318, 1.733, 28.728], [6.479, 3.257, 28.791], [6.48, 4.784, 26.625], [4.317, 0.219, 30.88], [4.323, 1.691, 33.053], [6.482, 3.206, 33.069], [6.481, 4.8, 30.947], [4.312, 6.192, 17.999], [4.321, 7.848, 20.07], [6.49, 9.383, 20.097], [6.498, 10.895, 17.934], [4.318, 6.331, 22.251], [4.316, 7.847, 24.421], [6.478, 9.372, 24.451], [6.475, 10.888, 22.277], [4.318, 6.312, 26.576], [4.317, 7.844, 28.731], [6.479, 9.372, 28.797], [6.479, 10.896, 26.619], [4.318, 6.328, 30.887], [4.322, 7.784, 33.074], [6.481, 9.301, 33.111], [6.479, 10.903, 30.975]]}, "run_times": ["r²SCAN+rVV10 relaxation of a strained layer in VASP, 2 runs (4 to 32 atoms): 118 to 2,209 s each on 16 vCPUs (AMD EPYC, Intel Xeon).", "r²SCAN and HSE06 levels of a strained layer in VASP, 2 runs (4 to 32 atoms): 167 to 1,886 s each on 16 vCPUs (Intel Xeon).", "r²SCAN levels of a strained layer, without and with spin–orbit coupling, in VASP, 2 runs (4 to 32 atoms): 142 to 913 s each on 16 vCPUs (AMD EPYC).", "r²SCAN relaxation of the superlattice in VASP, 2 runs (128 atoms): 4,275 to 4,819 s each on 60 vCPUs (Intel Xeon)."]}